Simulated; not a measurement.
{"formula": "YBiCu2O2S2", "space_group": "P4mm", "property": "piezoelectric response", "method": {"name": "r²SCAN, from the Berry phases and stresses of strained cells, the Born charges and the vibrations at Γ, at 0 K", "program": "dft", "known_error": "In our tests of r²SCAN on three crystals like wurtzite, d₃₃ was 2 to 20% from the measured one, and a soft crystal's coefficients, or those whose electrons' and atoms' parts largely cancel, can be much further off."}, "notes": ["The coefficients are the independent ones of one domain, in Voigt's notation, with x along a and y in the plane of a and b. e is for a held strain, and d for a free crystal. Both change sign in the inverted crystal.", "The values leave out spin–orbit coupling.", "The remaining notes are on the crystal's structure and ground state.", "r²SCAN binds monovalent Cu in oxides too weakly against divalent Cu and the metal, by about 0.1 eV for each Cu atom in our test against measurement. So it makes Cu₂O unstable against CuO and Cu, though the real one is stable.", "r²SCAN puts Cu's and Ag's filled d levels too high, so such a compound's gap is typically 0.6 to 1.1 eV too narrow, and can close.", "With spin–orbit coupling a gap in r²SCAN is usually too narrow, so it needn't be nearer the real one than the gap without."], "structure": {"cell": {"a": 3.826, "c": 8.506}, "sites": [["Y", "1a", 0, 0, 0], ["Bi", "1b", 0.5, 0.5, 0.285], ["Cu", "2c", 0.5, 0, 0.6555], ["O", "2c", 0.5, 0, 0.1411], ["S", "1a", 0, 0, 0.4923], ["S", "1b", 0.5, 0.5, 0.8301]], "relaxed_in": "r²SCAN", "starting_structure": "a calculated one from the Open Quantum Materials Database"}, "values": {"largest_longitudinal_e_C_per_m2": 0.71, "largest_longitudinal_d_pC_per_N": 10.3, "largest_shear_d_pC_per_N": 25.3, "size_of_hydrostatic_d_pC_per_N": 1.9, "largest_longitudinal_g_mV_m_per_N": 35.7, "largest_thickness_coupling_k2_percent": 1.3, "largest_shear_thickness_coupling_k2_percent": 5.3, "largest_clamped_film_e31f_C_per_m2": 0.82, "largest_harvesting_figure_GPa": 2.2, "e_C_per_m2": {"e15": -0.83, "e31": 0.1, "e33": -0.43}, "d_pC_per_N": {"d15": -25.3, "d31": 1.8, "d33": -5.5}, "elastic_constants_GPa": {"C11": 189, "C12": 65.0, "C13": 65.1, "C33": 122, "C44": 32.9, "C66": 49.0}}, "ground_state": {"method": "r²SCAN", "program": "dft", "energy_above_hull_meV_per_atom": 25, "magnetic_order": "none"}, "notes_on_the_results": {"notes": ["The longitudinal e is largest in size along any direction 47° from c, at −0.71 C/m². Of that, +0.16 comes from the electrons with the atoms held, and −0.87 from the atoms' shifts, to which the vibration at 102 cm⁻¹ (36% Y, 24% Bi, 24% S and 12% Cu, by kinetic energy) gives −0.99.", "A plate's most nearly longitudinal thickness vibration has a coupling k² of up to 1.3%, with the plate's normal along (x, y, z) = (0.40, 0.40, 0.82). Along it, the static permittivity with the cell held is 28.4, and the stiffness against stretching is 132 GPa. A shear thickness vibration's k² is up to 5.3%, with the normal along any direction normal to c. Its motion is along (x, y, z) = (0.00, 0.00, 1.00) if the normal lies along x, with an e of 0.83 C/m² in size and a stiffness at zero field of 32.9 GPa. The static permittivity along that normal is 43.0.", "In a film that its substrate holds in the plane, the transverse coefficient e₃₁,f, which is the charge on its faces for a stretch in the plane, is up to 0.82 C/m² in size, with the film's normal along any direction 50° from c. With that normal, e₃₁,f is +0.81 C/m² for a stretch along (x, y, z) = (−0.65, 0.00, 0.76) if the normal lies between x and z, against +0.44 for one across that. Of the +0.81, −0.16 comes from the electrons with the atoms held, and +0.97 from the atoms' shifts, to which the vibration at 102 cm⁻¹ (36% Y, 24% Bi, 24% S and 12% Cu, by kinetic energy) gives +1.51. The harvesting figure e₃₁,f²/ε is up to 2.2 GPa, with the normal along any direction 44° from c, where e₃₁,f is 0.80 C/m² in size and the film's relative permittivity is 32.3.", "In size, the largest longitudinal d is 10.3 pC/N, along any direction 49° from c. The largest voltage coefficient g of a plate with electrodes on its faces, which is d over the free crystal's permittivity, both along its normal, is 35.7 mV m/N, along any direction 36° from c. The largest shear coefficient of any cut is 25.3 pC/N in size, with the field along any direction normal to c, and the shear in a plane that contains the field. The hydrostatic coefficient, which is the polarisation that an equal pressure on all sides gives, is 1.9 pC/N in size. For a field along the polar axis, in whichever sense gives the larger result, the least of the three principal strain coefficients is −1.8 pC/N."]}, "run_times": {"this_property": ["r²SCAN DFPT Γ-point phonons, permittivity and Born charges with their ground state (8 atoms, 192 k-points, further k-points of its own for the field's response): 50 s on 16 vCPUs (AMD EPYC).", "r²SCAN single point with Berry-phase polarisation, 5 runs (8 atoms, 324 k-points): 11 to 26 s each on 4 vCPUs (AMD EPYC), summing to 1.7 min.", "Together these used 20 vCPU-minutes."]}}